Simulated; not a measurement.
{"formula": "Y3Ni4Si4", "space_group": "Immm", "property": "optical response and colour of a metal", "method": {"name": "r²SCAN", "program": "dft", "known_error": "In our tests on 21 metals, its reflectance near 633 nm missed the measured one by 4 percentage points in the median, but by 19 to 28 in copper, TiN and AuAl₂, and in an earlier test by 38 in VN."}, "notes": ["The spectrum is that of independent particles, without local fields or spin–orbit coupling. The free electrons' damping isn't calculated, but taken as 0.1 eV. The transitions between bands are smeared by 0.1 eV, and their lifetimes, which would smooth peaks and dips, are left out.", "A reflectance is a flat surface's at normal incidence, and the colour is that of its mirror reflection in daylight. They and ε are means over polarisations. The film is free-standing and has that mean ε, and the sunlight is AM1.5G. The sphere is far smaller than the wavelength, and a value for a range is a mean over photon energy. The dip is the lowest clear local minimum from 390 to 750 nm, and its place is only rough.", "The lowest plasmon is taken as the first energy at which ε₁ rises through zero with an ε₂ under 2, or under 5 if that zero is sharp. The strongest peak of energy loss can lie far higher. Over 8 eV ε₁ often grazes zero, so the plasmon can be many eV wide, and another zero could have counted. Its energy hasn't been tested against measurement."], "structure": {"cell": {"a": 3.973, "b": 3.99, "c": 22.926}, "sites": [["Y", "2a", 0, 0, 0], ["Y", "4j", 0.5, 0, 0.3512], ["Ni", "4i", 0, 0, 0.2492], ["Ni", "4j", 0.5, 0, 0.0987], ["Si", "4i", 0, 0, 0.4478], ["Si", "4j", 0.5, 0, 0.1983]], "relaxed_in": "r²SCAN", "starting_structure": "a calculated one from the Alexandria database"}, "values": {"unscreened_plasma_energy_of_free_electrons_eV": 4.0, "least_unscreened_plasma_energy_over_polarisations_eV": 3.4, "polarisation_of_plasmon_and_onset": "along a", "lowest_plasmon_eV": 16.08, "interband_onset_eV": null, "reflectance_percent": {"450 nm": 34, "550 nm": 48, "633 nm": 52, "650 nm": 52}, "permittivity_at_633_nm": {"ε1": -2.6, "ε2": 12}, "dip_in_reflectance": {"wavelength_nm": 420, "reflectance_percent": 30}, "interband_ε2": {"0.5 eV": 85, "0.75 eV": 54, "1 eV": 24, "1.25 eV": 18, "1.5 eV": 12, "2 eV": 12, "3 eV": 6.8, "5 eV": 8.5}, "plasmonic_quality_−ε1/ε2_at_633_nm": 0.21, "colour_CIELAB": {"L*": 75, "a*": 0, "b*": 15, "C*": 15}, "sunlight_absorbed_by_an_opaque_piece_percent": 43, "daylight_through_a_10_nm_film_percent": 41, "width_of_hyperbolic_range_eV": 0.0, "absorption_of_a_small_sphere_in_water_um2_per_um3": {"400 to 700 nm": 25, "700 to 1350 nm": 7.7}, "mean_interband_ε2_from_800_to_2500_nm": 35}, "ground_state": {"method": "r²SCAN", "program": "dft", "energy_above_hull_meV_per_atom": 0, "magnetic_order": "none"}, "notes_on_the_results": {"notes": ["The free electrons' plasma energy is 4.00 eV (4.3 along a, 4.2 along b and 3.4 along c). The plasmon is given for light polarised along a, where the crystal conducts best. That polarisation's ε₁ first rises through zero at 1.54 eV, but with an ε₂ of 12 that is too damped to count as a plasmon. The lowest zero that is sharp, or has little loss, is the plasmon at 16.08 eV.", "Up to 8 eV, the mean ε₂ of the transitions between bands has a local peak of 9.0 at 4.4 eV. For light polarised along a, the ε₂ of the transitions between bands is already over 1 at 0.3 eV, the lowest energy that is looked at, so no onset is given. A clear window, in which it stays under 1 just above the plasmon, is looked for only where the plasmon lies under 5 eV.", "At 633 nm, by axis, ε is 0.81 + 14i along a, −2.4 + 13i along b and −6.0 + 9.4i along c. Depending on the polarisation, it reflects 47% along a, 51% along b and 58% along c, a contrast of 11 points.", "Between 0.5 and 5 eV, a small sphere of it in water absorbs with its most prominent peak at 2.72 eV, where its cross-section for each volume is 31 μm² per μm³ and ε is −0.58 + 6.7i for the polarisation that absorbs most. By 5 eV that cross-section has risen further, to 48. The sphere's plasmon needs ε₁ near −3.5 and a small ε₂.", "From 5.43 eV to 6.53 eV, ε₁ is negative for one polarisation and positive for another, and that is the widest of several such stretches. But to count as hyperbolic it has to be larger in size than ε₂ in both, and no such range is 0.05 eV wide. Within that stretch it comes nearest at 6.21 eV, where ε is 0.73 + 7.3i along a, −0.25 + 7.0i along b and −0.80 + 8.0i along c."]}, "run_times": {"this_property": ["r²SCAN single point with independent-particle optics (11 atoms, 324 k-points, 90 empty bands): 42 min on 4 vCPUs (AMD EPYC)."]}}